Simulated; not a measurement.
{"material": "amorphous Si₆₉H₂₀N₁₁ at 2.355 g/cm³", "nominal_atomic_percent": {"H": 20.0, "N": 11.0, "Si": 69.0}, "how_its_cells_were_made": "Learned potentials (NEPs) cooled 6 melts of about 116 atoms (starting temperature 2700 to 3100 K) at 5.8 to 27 K/ps, at the stated density. Of several coolings of each, the amorphous one of lowest energy was annealed by the learned potential PET-MAD. The amorphous ones were 6 from NEP89. VASP, in r²SCAN+rVV10 without spin, then relaxed each glass's atoms at 0 K. Springs hindered gas molecules from forming while it was hot. The density is an input. So fast a quench leaves far more dangling bonds than a real film has, and the composition may really crystallise or unmix.", "cell": "Number 1 of 6. One cell's values scatter about the glass's.", "atoms_in_the_cell": {"H": 23, "N": 13, "Si": 80}, "structure": {"method": "A learned potential's quench, last relaxed in r²SCAN+rVV10 by our DFT code.", "cubic_cell_side_angstrom": 12.002, "positions_angstrom": {"H": [[6.41, 1.48, 5.7], [8.86, 4.31, 4.22], [0.94, 1.43, 4.45], [2.44, 1.12, 0.46], [6.87, 11.92, 8.25], [10.56, 0.3, 0.12], [11.19, 1.55, 6.02], [0.65, 1.5, 11.61], [11.48, 11.44, 5.6], [1.29, 9.92, 5.48], [8.51, 0.37, 6.41], [6.66, 11.04, 6.51], [3.1, 2.15, 5.11], [4.77, 1.36, 5.86], [8.19, 2.6, 0.97], [3.42, 3.71, 0.58], [8.04, 2.36, 6.98], [1.61, 4.45, 1.36], [2.56, 4.83, 3.53], [3.63, 11.92, 11.05], [0.81, 6.02, 3.56], [8.83, 11.27, 8.27], [9.97, 0.2, 4.91]], "N": [[0.26, 1.13, 1.98], [2.55, 11.52, 2.5], [4.01, 10.96, 4.98], [4.79, 3.73, 4.1], [9.83, 2.07, 3.07], [0.16, 3.63, 3.36], [4.88, 0.96, 3.32], [10.2, 11.33, 2.48], [7.74, 0.21, 3.79], [2.63, 2.41, 2.69], [0.34, 10.52, 0.82], [1.59, 10.96, 7.85], [7.08, 2.74, 3.0]], "Si": [[5.74, 2.08, 11.28], [4.9, 3.79, 0.59], [0.64, 1.81, 5.84], [10.64, 5.82, 1.51], [11.53, 5.26, 3.57], [5.68, 10.15, 0.38], [9.88, 11.71, 9.25], [11.76, 6.84, 7.4], [11.38, 9.21, 12.0], [8.23, 11.99, 10.9], [8.54, 6.53, 6.25], [8.5, 6.76, 1.42], [4.11, 11.37, 3.31], [2.03, 7.29, 7.53], [0.56, 1.21, 10.17], [8.55, 2.9, 3.9], [4.62, 1.72, 9.3], [4.15, 0.11, 6.31], [4.01, 7.01, 0.46], [8.76, 8.67, 7.24], [2.4, 1.92, 9.04], [11.35, 11.83, 1.28], [9.09, 8.92, 0.64], [8.9, 6.29, 9.84], [10.91, 3.79, 0.33], [7.52, 10.35, 3.82], [2.9, 7.54, 4.14], [11.83, 10.02, 5.76], [6.53, 0.32, 0.57], [1.1, 11.04, 9.55], [5.61, 9.68, 2.6], [7.8, 5.47, 11.67], [5.67, 7.76, 8.53], [0.56, 4.54, 10.8], [9.51, 9.74, 2.75], [5.91, 4.03, 2.76], [5.15, 3.62, 7.81], [1.99, 1.05, 1.87], [3.63, 9.32, 5.5], [10.65, 6.5, 5.31], [7.21, 9.77, 6.0], [4.92, 5.62, 9.13], [10.99, 8.98, 7.64], [4.75, 7.43, 2.65], [7.55, 9.74, 11.04], [11.04, 8.54, 4.11], [1.05, 8.24, 2.9], [6.73, 6.22, 2.98], [11.19, 9.84, 9.75], [3.87, 2.29, 3.87], [2.05, 0.54, 7.2], [1.81, 10.09, 1.77], [7.39, 3.21, 8.06], [10.83, 3.86, 7.87], [6.45, 6.29, 5.28], [7.81, 2.14, 10.07], [5.53, 5.64, 11.35], [8.77, 4.98, 7.92], [3.49, 9.26, 0.32], [4.46, 9.73, 8.98], [11.11, 5.68, 9.37], [5.4, 11.76, 8.24], [8.7, 3.34, 11.79], [1.77, 3.89, 2.72], [4.74, 4.63, 5.63], [2.62, 5.8, 5.78], [11.31, 2.56, 2.3], [5.55, 8.19, 6.22], [0.86, 4.07, 6.59], [6.52, 1.11, 2.76], [2.69, 6.11, 9.35], [9.54, 0.44, 3.53], [1.73, 4.07, 8.79], [7.82, 8.25, 9.29], [0.35, 7.3, 0.84], [1.97, 6.23, 11.59], [10.59, 1.92, 9.17], [2.64, 9.57, 7.54], [7.84, 1.29, 5.47], [3.08, 10.6, 10.59]]}}, "density": {"method": "It's an input.", "g_per_cm3": 2.36}, "pressure": {"method": "The static pressure at that density, in r²SCAN+rVV10 by our DFT code.", "known_error": "It was within 1.5 GPa of VASP's in 19 films. It depends on the quench, and isn't a prediction of a deposited film's stress.", "gpa": 3.9}, "thermal_conductivity": {"method": "Calculated by the harmonic theory of Allen and Feldman, in r²SCAN+rVV10 without spin, by our plane-wave PAW DFT code. That relaxed the cell's atoms again at its volume, to 0.003 eV/Å, and found its force constants by perturbation theory, at 500 eV and the k-point (¼, ¼, ¼). They were interpolated to 4×4×4 wavevectors, with the long-ranged forces of the Born charges. A mode's diffusivity sums its couplings to the others by the heat flux, and we gave that sum's delta function a Gaussian's standard deviation of 1.2 meV, which is four spacings of the lower half of the modes. The modes have Bose–Einstein statistics, and the structure is frozen at every temperature. Anharmonicity, the long free paths of sound waves, any electrons' heat and a film's interfaces are left out.", "known_error": "It failed its check, and can read far too low. For 17 films of silicon nitride, silicon and carbon at room temperature, it gave a median 0.7 of the measured value, and 0.4 to 1.0 for eight in ten. It told them apart no better than one constant does. Hydrogenated silicon came out at a third of the measured value, and a bulk diamond-like carbon at under a tenth. Three carbon films read 0.8 to 1.5 at room temperature, and 0.4 to 0.9 at 100 K.", "cautions": ["Some of these results are doubtful; see the notes after them."], "at_300_k_w_per_m_k": 0.675, "along_x_y_and_z_at_300_k_w_per_m_k": [0.713, 0.686, 0.625], "by_temperature_w_per_m_k": {"100 K": 0.381, "150 K": 0.51, "200 K": 0.591, "250 K": 0.641, "300 K": 0.675, "400 K": 0.714, "500 K": 0.735, "600 K": 0.747}, "notes_on_the_results": {"cautions": ["In this cell, halving or doubling the Gaussian changes the value at 100 K by 11%."]}}, "dielectric_response": {"method": "Perturbation theory in r²SCAN+rVV10 by our DFT code, on a shifted 2×2×2 mesh, with the ions' part from the harmonic modes at Γ. One soft mode can dominate that part in a cell.", "known_error": "These weren't checked against measurements, and defect levels in a quenched cell's gap can inflate them. In 16 cells the electronic constant was a median 7% above that of a method in VASP, and the static one 11%.", "electronic_dielectric_constant": 12.8, "static_dielectric_constant": 15.9, "mean_born_charges_e": {"H": -0.6, "N": -3.32, "Si": 0.71}}, "run_times": ["r²SCAN+rVV10 relaxation, perturbation theory with a field and Allen–Feldman sums in our DFT code (116 atoms): 1,714 s on 16 vCPUs (AMD EPYC)."]}